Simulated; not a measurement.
{"formula": "Ca4Pd2N", "space_group": "I4/mmm", "property": "electric field gradients and quadrupole couplings", "method": {"name": "r²SCAN", "program": "dft", "known_error": "In our tests on 74 crystals, 83 quadrupole couplings of various elements lay typically 10% from the measured ones, and within 25% four times in five, though small ones can be far off."}, "notes": ["The gradients are for atoms at rest. Vzz is the tensor's principal value of largest size. A coupling is the size of eQVzz/h, for the isotope's tabulated quadrupole moment Q (Stone, IAEA, INDC(NDS)-0833, 2021). A site's number counts its element's sites in the structure's order."], "caution": "Some of these results are doubtful; see the notes after them.", "values": {"sites": {"Ca1": {"Vzz_1e21_V_per_m2": -10.5, "asymmetry": 0.15, "isotope": "43Ca", "quadrupole_coupling_size_MHz": 10.4, "highest_NQR_line_MHz": 2.22}, "Ca2": {"Vzz_1e21_V_per_m2": -4.73, "asymmetry": 0.0, "isotope": "43Ca", "quadrupole_coupling_size_MHz": 4.66, "highest_NQR_line_MHz": 1.0}, "Pd": {"Vzz_1e21_V_per_m2": null}, "N": {"Vzz_1e21_V_per_m2": 1.99, "asymmetry": 0.0, "Vzz_axis": "along c (towards a neighbouring Ca)", "isotope": "14N", "quadrupole_coupling_size_MHz": 0.984, "highest_NQR_line_MHz": 0.738}}}, "structure": {"cell": {"a": 4.715, "c": 14.677}, "sites": [["Ca", "4c", 0, 0.5, 0], ["Ca", "4e", 0, 0, 0.1661], ["Pd", "4e", 0, 0, 0.3631], ["N", "2a", 0, 0, 0]], "relaxed_in": "r²SCAN", "starting_structure": "a calculated one from the Alexandria database"}, "ground_state": {"method": "r²SCAN", "program": "dft", "energy_above_hull_meV_per_atom": 108, "magnetic_order": "none"}, "notes_on_the_results": {"notes": ["In 10²¹ V/m², Vzz comes out as +3.14 (asymmetry 0.00) at Pd. That isn't given as a value, since it's what is left of large parts that cancel, on which our codes have disagreed.", "By Löwdin's projections, N's p orbital along the axis of Vzz holds 1.40 electrons, and the two across it 1.47 each on average. These counts move charge from anions to cations, so they compare only between sites with like neighbours, and to about 0.03 electron. In our tests an imbalance of under 0.2 electron followed the gradient poorly.", "At Ca1 and Ca2, a coarser mesh of k-points may change the gradient by up to a quarter, or by 0.04 × 10²¹ V/m² where it is small."]}, "run_times": {"this_property": ["r²SCAN single point with electric field gradients (7 atoms, 2,304 k-points): 12 s on 16 vCPUs (AMD EPYC).", "r²SCAN single point with electric field gradients (7 atoms, 1,125 k-points): 8 s on 4 vCPUs (AMD EPYC).", "r²SCAN single point (7 atoms, 576 k-points): 7 s on 4 vCPUs (AMD EPYC).", "Together these used 4.2 vCPU-minutes."]}}